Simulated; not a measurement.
{"step": "AlH3(N(CH3)3)* → AlH2(N(CH3)3)* + H*", "covered_by": "Br*, 6 in the cell, or 5.3 a nm²", "face": "Mo(110)", "about": "Part of a network of reactions for the thermal atomic layer deposition of Mo on itself. The slab was cut from the crystal at rev-vdW-DF2's lattice (a = 3.149 Å), and is 6.7 Å thick, with its lowest 50% of atoms held. In rev-vdW-DF2's tests of this slab with Cl, CO and an adatom, a finer k-mesh than the energies' moved an energy of adsorption by up to 0.03 eV (1.5%), a wider cell (where the site was the same) by 0.02 eV (0.8%), and more held layers by 0.02 eV (0.9%), where the percentages are of those energies' mean size. ", "method": "Plane-wave PAW DFT in our DFT code. rev-vdW-DF2 made the structures and vibrations, from starts that learned potentials proposed, and r²SCAN+rVV10, optB88-vdW and RPBE are single points on those structures. optB88-vdW is close kin to rev-vdW-DF2, so their agreement shows little. RPBE has no dispersion, so it binds large fragments too weakly, to the slab and to each other. A star marks what is adsorbed. Energies are electronic, with no zero-point energy unless they say so. PET-MAD ran with D3 dispersion. The slab is Mo64, with its lowest 32 atoms held, in a cell of 1.12 nm² by 25 Å, with a dipole correction. Its k-mesh is 2×2 shifted for structures and 3×3 for energies, which are extrapolated from a Gaussian smearing of 0.2 eV. Each energy had a search for lower electronic states. rev-vdW-DF2's also tested for a magnet, and the other methods have spin only where it found one. In a bond or a structure the slab's atoms are marked (s) and the layer's (l), and z is from the slab's highest atom under the layer alone. Atoms count as bonded within 1.22 times the sum of their covalent radii plus 0.1 Å, and hollows of different stacking aren't told apart. Wavenumbers are with the slab held still, so by the reduced mass the stretch of a bond to one of its atoms is too low, by up to about half where that atom is much the lighter. The layer is held still too, so the stretch of a heavy atom's bond to one of its light atoms can be several times too low. The layer's copies are spectators, and whatever the equation names is added to them. Every structure has that same count, which stay whole on the slab but are arranged anew, and its energy is taken against the layer alone, as its own search arranged it, which needn't be the lowest way. What is added can squeeze the spectators into the rest of a small cell, which can cost more than on a wide face at this coverage. Only a metal atom that is added, bare or in a complex, may bond to spectators, and not if one of its ligands is their like. Any other bond to one counts as another species, and so as another step. Whether such a layer would form, or last at a process's temperature, isn't tested here. Each reactant and product is at its lowest found, in a cell of its own with the whole layer. But AlH3(N(CH3)3)* was sought by landing the free molecule, so a lower form may lie behind a barrier. A path may pass through such a form, and the values still count from the given one.", "the_layer_alone_in_rev-vdW-DF2": {"copies_by_their_bonds": {"Br to 3 Mo": 6}}, "search": "The learned potential PET-MAD began 18 scans and 40 guesses with the bonds half made, tried tops in 64 further arrangements of the spectators, and refined the lowest. DFT tried 3 of its lowest paths, and a lower one may exist. Moves between sites, of the spectators too, are taken to be faster than the step.", "known_errors": ["Against 15 barriers of small molecules on Ru, Rh, Ir and NiAl, derived from measurements (three are those of functionals that match molecular beams, one of them RPBE), the mean absolute error was 0.41 eV (46% of the mean size) in rev-vdW-DF2, 0.50 (55%) in r²SCAN+rVV10, 0.35 (39%) in optB88-vdW and 0.16 (18%) in RPBE. On average rev-vdW-DF2 put the 7 from the gas 0.56 eV (77%) too low, the 5 splittings on the surface 0.29 eV (31%) too low and the 3 recombinations 0.28 eV (22%) too high. In rev-vdW-DF2, 29 differences between them of over 0.2 eV (0.87 on average) were 58% off, and 86% had the right sign. So rev-vdW-DF2 missed our pass mark (0.2 eV and 25%, with differences under 50% off and 85% right in sign). RPBE met it. Trends between faces are barely tested. No measured case had a halogen, a precursor or a large ligand, or was on Mo or a silicide.", "In all 26 whole reactions that were checked against tabulated enthalpies (of metal halides, carbonyls and RuO₄), all four methods put the way from the gaseous precursor to the film too far uphill, by a mean 1.6 to 1.9 eV a molecule (47% to 57% of the mean size). Their spread doesn't show this error, and how it's shared among the steps is unknown.", "That check is of clean faces. Among spectators only two values were checked, water's binding among O on Ru and CO's barrier to burning among O on Rh (with 0.44 of a layer, against the measured 0.5), and the mean absolute error was 0.18 eV (20% of the mean size) in rev-vdW-DF2, 0.33 (37%) in r²SCAN+rVV10, 0.18 (21%) in optB88-vdW and 0.27 (30%) in RPBE. These are too few for a pass.", "A lower arrangement may exist. A fragment that is no step's reactant has seldom had such a start.", "Of 161 random states and tops on covered faces, a search twice as long from another seed found one lower by over 0.1 eV for 29 (18%), by 1.12 eV at most, and only a higher one for 25. It found one for 1 of the 2 that had none.", "In 14 random cases with no spin in the narrower cells, VASP's r²SCAN+rVV10 gave the saddles' heights over their two ends within 0.008 eV of this program's on average (1.0% of their mean size), and 0.04 eV at worst."], "outcome": "The top is a saddle that was converged on DFT's forces, with a negative curvature along its mode. DFT relaxations from its two sides gave the structures before and after it. Those could stop at 0.05 eV/Å, so either may be a shelf and no true minimum.", "top_above_the_reactants_eV": {"covered": {"rev-vdW-DF2": 0.2, "r²SCAN+rVV10": 0.2, "optB88-vdW": 0.24, "RPBE": 0.22, "range": "0.04 eV, 19% of their mean size (0.04 eV without RPBE)"}, "clean": {"rev-vdW-DF2": 0.08, "r²SCAN+rVV10": 0.07, "optB88-vdW": 0.1, "RPBE": 0.08}}, "top_above_the_free_molecule_eV": {"covered": {"rev-vdW-DF2": -2.67, "r²SCAN+rVV10": -3.07, "optB88-vdW": -2.56, "RPBE": -1.31, "range": "1.76 eV, 73% of their mean size (0.51 eV without RPBE)", "signs": "agree"}, "clean": {"rev-vdW-DF2": -3.46, "r²SCAN+rVV10": -3.88, "optB88-vdW": -3.33, "RPBE": -2.51}}, "rise_of_the_top_from_the_clean_face_eV": {"rev-vdW-DF2": 0.79, "r²SCAN+rVV10": 0.81, "optB88-vdW": 0.77, "RPBE": 1.2, "range": "0.43 eV, 48% of their mean size (0.04 eV without RPBE)", "signs": "agree"}, "entrance": "PET-MAD pressed the molecule through the layer onto the slab and lifted it off in several ways, and DFT relaxed only the highest point of the lowest one or two, with the height of its centre held and springs that keep its bonds from stretching far, which can raise it. A point whose layer then moved by over 0.8 Å is passed over, so the easiest way in may be lower. It lay 3.9 Å from the slab, and at -0.37 eV against the free molecule in rev-vdW-DF2. So no clear barrier over the gas was seen, but the potential may hide one further in.", "rates": {"about": "By transition-state theory, at kT/h over the highest in free energy of the top and the two sides, with no tunnelling, diffusion or count of equivalent paths. Where two fragments meet, a constant is per site, and is to be multiplied by both coverages. The adsorbate's atoms vibrate harmonically on a rigid slab, with imaginary modes and those under 50 cm⁻¹ raised to that, which understates the entropy of what is loosely bound. They leave out the layer's own vibrations and the entropy of its arrangements. The products apart have no energy here, so no rise to them is counted.", "°C": [200, 300, 400], "forward": {"rev-vdW-DF2_zero_point_change_to_the_top_eV": -0.05, "rev-vdW-DF2_prefactor_over_the_top_at_300_°C_per_s": "8.3e+12", "log10_rate_constant_per_s": {"rev-vdW-DF2": [11.3, 11.6, 11.9], "r²SCAN+rVV10": [11.3, 11.6, 11.8], "optB88-vdW": [10.9, 11.3, 11.6], "RPBE": [11.1, 11.5, 11.7], "range": [0.4, 0.3, 0.3], "range_without_RPBE": [0.4, 0.3, 0.3]}}, "from_the_gas": {"about": "Of an ideal gas that is trapped at every collision, and then either leaves or takes this step, on 15 sites a nm². It assumes a free way to where the path begins, which may be a ready hole in the layer, so the real chance may be orders of magnitude lower.", "collisions_per_site_and_s_at_10_Pa": [8600.0, 7800.0, 7200.0], "log10_chance_per_collision_if_the_way_in_is_free": {"rev-vdW-DF2": [0.0, 0.0, 0.0], "r²SCAN+rVV10": [0.0, 0.0, 0.0], "optB88-vdW": [0.0, 0.0, 0.0], "RPBE": [0.0, 0.0, 0.0], "range": [0.0, 0.0, 0.0], "range_without_RPBE": [0.0, 0.0, 0.0]}}}, "in_rev-vdW-DF2": {"apart": {"AlH3(N(CH3)3)*": "Al to 3 Mo; H to 1 Mo (×3)", "H*": "H to 3 Mo"}, "along_the_path": {"before": {"eV_against_the_top_on_the_structures_mesh": -0.19, "parting_Al1–H16_Å": 1.76, "bonded": "Al to 3 Mo; H to 1 Mo (×3)"}, "top": {"eV_against_the_top_on_the_structures_mesh": 0.0, "parting_Al1–H16_Å": 2.32, "bonded": "Al to 3 Mo; H to 1 Mo (×2); H to 2 Mo"}, "after": {"eV_against_the_top_on_the_structures_mesh": -0.05, "parting_Al1–H16_Å": 2.82, "bonded": "Al to 3 Mo; H to 1 Mo (×2); H to 3 Mo"}}, "at_the_top": {"bonds_to_the_slab_Å": {"Al1–Mo(s)": [2.59, 2.6, 2.62], "H15–Mo(s)": [1.88], "H16–Mo(s)": [1.85, 2.06], "H17–Mo(s)": [1.86]}, "own_bonds_Å": {"Al1–N6": 2.01, "C2–N6": 1.49, "N6–C7": 1.49, "N6–C11": 1.49, "Al1–H15": 1.76, "Al1–H17": 1.8}, "bader_charge_e": 0.04, "bader_charges_e": {"Al1": 1.75, "C2": 0.27, "N6": -1.15, "C7": 0.27, "C11": 0.28}, "work_function_eV": {"the_layer_alone": 4.43, "with_it": 3.09}, "wavenumbers_cm-1": "369i 39 62 85 139 145 160 245 250 263 290 307 396 405 413 416 537 556 703 803 976 979 1020 1037 1084 1086 1211 1223 1225 1227 1354 1385 1394 1395 1424 1427 1430 1433 1452 1454 1460 1464 2931 2932 2936 3013 3016 3018 3044 3046 3048", "to_the_nearest_spectators_Å": ["H8–Br(l) 2.85", "H16–Br(l) 2.95", "H15–Br(l) 3.32"], "structure_Å": "Al1 0.00 0.00 1.86; C2 -1.06 -0.44 4.47; H3 -1.23 -1.47 4.14; H4 -0.98 -0.40 5.57; H5 -1.90 0.19 4.14; N6 0.20 0.07 3.86; C7 0.45 1.47 4.29; H8 -0.41 2.09 3.99; H9 1.35 1.85 3.79; H10 0.58 1.51 5.38; C11 1.34 -0.79 4.29; H12 1.18 -1.82 3.95; H13 1.42 -0.77 5.39; H14 2.27 -0.40 3.85; H15 -0.47 -1.69 1.79; H16 2.24 -0.01 1.24; H17 -1.54 0.93 1.78; Mo(s) -0.44 -1.69 -0.08; Mo(s) -1.43 0.99 -0.07; Mo(s) 1.39 0.93 -0.12; Mo(s) 2.28 -1.62 -0.04; Br(l) -0.71 4.20 2.10; Br(l) 3.51 -2.53 2.10; Br(l) -0.66 -4.99 2.11"}}, "doubts": ["Some of these results are doubtful; see the notes after them."], "notes_on_the_results": {"doubts": ["On PET-MAD 7 of 56 starts of AlH3(N(CH3)3)* broke up, so it may split where it reaches the slab, as most of those starts put it in a ready hole in the layer. Its state is only the lowest that stayed whole.", "In rev-vdW-DF2 1 of 3 starts of AlH3(N(CH3)3)* on the clean face didn't stay as they were. The lowest of those became AlH2(N(CH3)3)* + H*, 0.11 eV above the given state, which may be short-lived.", "On PET-MAD 71 of 112 starts of AlH3(N(CH3)3)* on the clean face broke up, so it may split as it lands. Its state is only the lowest that stayed whole."]}, "run_times": ["a search for a fragment's layers with the learned potential PET-MAD (78 atoms): 1,186 s on 16 vCPUs (AMD EPYC).", "anneals by molecular dynamics, and relaxations with a learned potential, and not DFT (70 atoms): 137 s on one shared H100.", "relaxations with a learned potential, and not DFT (70 atoms): 1 s on one shared H100.", "rev-vdW-DF2 relaxation of a slab in our DFT code, 5 runs (70 atoms): 35 to 80 s each on 16 vCPUs (AMD EPYC).", "rev-vdW-DF2 single point on a slab in our DFT code, with a search for lower electronic states, 4 runs (70 to 87 atoms): 18 to 619 s each on 16 vCPUs (AMD EPYC, Intel Xeon).", "a search for a fragment's poses with the learned potential PET-MAD (81 atoms): 736 s on 16 vCPUs (Intel Xeon).", "a search for a step's saddles with the learned potential PET-MAD, 2 runs (81 to 87 atoms): 497 to 542 s each on 16 vCPUs (AMD EPYC).", "a search for a fragment's poses among spectators with the learned potential PET-MAD (87 atoms): 525 s on 16 vCPUs (Intel Xeon).", "rev-vdW-DF2 search for a saddle and its ends in our DFT code, with the learned potential PET-MAD choosing the steps (87 atoms): 486 s on 16 vCPUs (AMD EPYC).", "r²SCAN+rVV10 single point on a slab in our DFT code, with a search for lower electronic states, 2 runs (70 to 87 atoms): 139 to 318 s each on 16 vCPUs (AMD EPYC, Intel Xeon).", "optB88-vdW single point on a slab in our DFT code, with a search for lower electronic states, 2 runs (70 to 87 atoms): 65 to 69 s each on 16 vCPUs (AMD EPYC, Intel Xeon).", "RPBE single point on a slab in our DFT code, with a search for lower electronic states, 2 runs (70 to 87 atoms): 48 to 52 s each on 16 vCPUs (Intel Xeon).", "rev-vdW-DF2 force constants of an adsorbate by finite differences in our DFT code, 3 runs (87 atoms): 377 to 1,933 s each on 16 vCPUs (AMD EPYC, Intel Xeon)."]}